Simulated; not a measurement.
{"formula": "Fe5Al", "space_group": "P4/mmm", "property": "relaxed structure and formation energy", "method": {"name": "r²SCAN", "program": "dft", "known_error": "On magnetic metals in our tests, it missed measured formation enthalpies by 0.08 eV per atom and volumes by 2% on average. Its competing phases and elements may have used any of our builds. Put on one zero, their energies agreed within 0.13 meV per atom in nine of ten, but about one magnetic run in fifty ended in another state."}, "notes": ["A learned potential took the relaxation's first steps, and DFT finished it. No distortion of lower symmetry was looked for, except any that an order of spins or orbitals brings, so the crystal may be unstable against one.", "The hull is built from a list of measured and predicted phases of these elements, in the same method. Most of those were relaxed by a learned potential and then loosely by DFT, which in a few left the potential's cell as it was.", "In our tests the cohesive energies of 22 transition metals missed by 0.4 eV per atom on average, and a compound carries its elements' errors in proportion.", "The states at the Fermi level are averaged over about 0.1 eV.", "A label such as Fe1 counts that element's sites, in the structure's order.", "The formation energy is relative to ferromagnetic bcc Fe and fcc Al.", "r²SCAN puts the magnetic metals Cr, Fe and Co too low in energy beside many of their compounds, so one that has been made can seem unstable, most of all where that element is among its competing phases. In our tests, the formation energies of CoSb, Co₂P, Zr₂Co, HfCo₂, FeGe, FeSi and Cr₃Si lay about 0.1 to 0.2 eV per atom above measured ones, but those of Pt's alloys with Cr or Fe (CrPt₃, FePt, FePt₃ and Fe₃Pt) lay about as far below.", "r²SCAN can give a metal moments that are too large, or that the real one lacks, and can choose the wrong order."], "structure": {"cell": {"a": 2.972, "c": 8.164}, "sites": [["Fe", "1a", 0, 0, 0], ["Fe", "2g", 0, 0, 0.3263], ["Fe", "2h", 0.5, 0.5, 0.1687], ["Al", "1d", 0.5, 0.5, 0.5]], "relaxed_in": "r²SCAN", "before_relaxation": {"source": "a calculated one from the Alexandria database", "space_group": "P4/mmm", "cell": {"a": 2.927, "c": 8.323}, "sites": [["Fe", "1a", 0, 0, 0], ["Fe", "2g", 0, 0, 0.3259], ["Fe", "2h", 0.5, 0.5, 0.1683], ["Al", "1d", 0.5, 0.5, 0.5]]}}, "values": {"formation_energy_eV_per_atom": -0.09, "energy_above_hull_meV_per_atom": 48, "cohesive_energy_eV_per_atom": 4.58, "band_gap_eV": 0.0, "states_at_fermi_level_per_eV_per_atom": 0.61, "unenhanced_sommerfeld_coefficient_mJ_per_K2_per_mol_of_atoms": 1.43, "density_g_per_cm3": 7.05, "volume_Å3_per_atom": 12.02, "magnetic_order": "ferromagnetic", "kind_of_order_is_decided_in_this_method": true, "net_moment_μB_per_formula_unit": 12.65, "dimensions_of_bonding": 3, "is_polar": false, "nearest_neighbours_Å": {"Fe–Fe": 2.46, "Fe–Al": 2.53}, "neighbours": {"Fe1": "14 Fe (8 at 2.51, 2 at 2.66 and 4 at 2.97 Å)", "Fe2": "6 Fe (4 at 2.46, 1 at 2.66 and 1 at 2.84 Å) and 4 Al at 2.53 Å", "Fe3": "9 Fe (4 at 2.46, 4 at 2.51 and 1 at 2.76 Å) and 1 Al at 2.70 Å", "Al": "10 Fe (8 at 2.53 and 2 at 2.70 Å) and 4 Al at 2.97 Å"}, "lowest_mixture_of_other_formulas": [{"formula": "Fe13Al2", "space_group": "P-1", "share_of_atoms": 0.714, "formation_energy_eV_per_atom": -0.108, "structure_is_from": "our own calculations"}, {"formula": "Fe3Al", "space_group": "R-3m", "share_of_atoms": 0.286, "formation_energy_eV_per_atom": -0.188, "structure_is_from": "our own calculations"}], "energy_above_that_mixture_meV_per_atom": 41}, "notes_on_the_results": {"notes": ["The crystal lies 48 meV per atom above another structure of this formula, one built by analogy with a form of Fe₄GaAl, in space group C2/m. That structure has a formation energy of −0.138 eV per atom and 11.9 Å³ per atom, and is listed with 6 atoms in its primitive cell. On its own mesh of k-points, that structure's gap is zero in r²SCAN."]}, "run_times": {"relaxation_and_ground_state": ["The learned potential PET-OMat, first guess at the structure, which DFT may not use (6 atoms): 8 s on 4 vCPUs (AMD EPYC).", "r²SCAN single point, 26 runs: from 4 s (6 atoms, 432 k-points, light settings) to 19 s (12 atoms, 216 k-points, spin-polarised, light settings) on 4 vCPUs, summing to 4.5 min.", "r²SCAN single point, 7 runs (spin-polarised): from 6 s (12 atoms, 288 k-points, light settings) to 14 s (24 atoms, 108 k-points, light settings) on 16 vCPUs, summing to 57 s.", "r²SCAN relaxation (6 atoms, 486 k-points, spin-polarised, 7 steps): 22 s on 4 vCPUs (Intel Xeon).", "r²SCAN relaxation, 7 runs (spin-polarised): from 10 s (12 atoms, 324 k-points, 6 steps) to 62 s (24 atoms, 160 k-points, 9 steps) on 16 vCPUs, summing to 3.2 min.", "r²SCAN single point with band energies (6 atoms, 1,152 k-points, bands at 288 k-points, spin-polarised): 10 s on 16 vCPUs (Intel Xeon).", "Together these used 89 vCPU-minutes."]}}